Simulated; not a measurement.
{"series": "Water molecules in amorphous In–Ga–Zn oxide (In:Ga:Zn = 5:1:6)", "what_changes": "the site", "about": "These values are gathered from the members' own records, and the series may have further members that aren't given here. A pair of members is compared in the methods that have both. The methods disagree on it if two put it in opposite orders, each by more than any stated margin, and it's otherwise too close to tell if one is within that margin. Signs are counted likewise. A percentage is null where the mean size is within the margin. Agreement between methods doesn't show that they're right.", "quantities": [{"quantity": "the formation energy at charge 0, as two hydroxyls, in eV", "methods_and_checks": ["Plane-wave PAW DFT in our DFT code, in periodic amorphous cells of about 72 metal atoms that a learned potential quenched and r²SCAN relaxed. r²SCAN found the structures, and the hybrids are single points there. DD-PBE0 has 1/ε∞ of exact exchange, and HISS is a double range-separated hybrid. Each site is an O that was chosen beside its cell's widest void. \"HSE06, relaxed\" is no single point, but has each structure converged again in HSE06. At each charge DFT relaxed starting structures about the site. Where a first round of those gave a form of the wanted sort, with an even number of electrons, a learned potential proposed more. The lowest form of that sort was taken, which needn't be the lowest in the cell. Where hops were searched, it then settled, step by step, into any lower minimum that it reaches with its charge kept, either over less than 0.2 eV or, if that minimum is no hop away, by a way no higher than its lowest hop. The film wasn't annealed about it. Only the neutral molecule was searched, whole or split into two hydroxyls. For those, each H in turn was also tried on every O within 6 Å of the chosen one, so they needn't be neighbours. The first starts lay within about 3.5 Å of the chosen O, and were followed wherever they relaxed to. No dispersion correction was added, which would lower a molecule's energy in the film. Its turning and rattling are treated as harmonic vibrations, which is crude in a wide void. A formation energy counts from the free molecule at rest. A site that has no such form, as one that traps nothing, has no value. At 30 sites of ten such defects in three compositions, r²SCAN's search was repeated with up to twice the starts and other random shakes. Of their 55 forms, 51 kept their energy within 0.05 eV. The other four differed by 0.3 to 0.5 eV (20 to 35% of r²SCAN's mean gap), two each way, so a search can miss a lower form. In cells four times as large, relaxed again in r²SCAN at the lower cutoff and with no new search, 55 formation energies moved by 0.13 eV, and 39 levels by 0.12 (root mean squares; both about 9% of that gap). Those of charged added O, of two holes and of two trapped electrons moved by up to 0.5. At the same structures, 16 r²SCAN levels differed in VASP by 0.04 eV, and 47 formation energies by 0.08 (root mean squares; 3 and 6% of that gap). No energy or level of this defect in an amorphous film was compared with a measurement, so those and their trends with composition are unchecked. In crystals, the enthalpies of making Zn(OH)₂, GaOOH and In(OH)₃ from their metals' oxides and water vapour were compared with measured ones, at 298 K and with r²SCAN's harmonic modes. HSE06's were 20% off (0.14 eV for each H₂O; a root mean square), within our bar of 0.2 eV, DD-PBE0's 19%, HISS's 18% and r²SCAN's 6%. HSE06's changes between metals were off by 97% of the measured changes (0.2 eV), which misses our bar of 50%, mostly as it binds GaOOH's water too weakly. The other hybrids' were about as far off, and r²SCAN's by 25%."], "members": [{"member": "cell 1, site 138", "r²SCAN": -0.86, "HSE06": -0.48, "DD-PBE0": -0.5, "HISS": -0.55, "HSE06, relaxed": -0.45}, {"member": "cell 2, site 90", "r²SCAN": -1.2, "HSE06": -1.07, "DD-PBE0": -1.1, "HISS": -1.6, "HSE06, relaxed": -1.05}, {"member": "cell 3, site 86", "r²SCAN": -1.08, "HSE06": -0.75, "DD-PBE0": -0.78, "HISS": -0.94, "HSE06, relaxed": -0.74}, {"member": "cell 4, site 74", "r²SCAN": -1.06, "HSE06": -0.72, "DD-PBE0": -0.74, "HISS": -0.86, "HSE06, relaxed": -0.71}, {"member": "cell 5, site 151", "r²SCAN": -1.34, "HSE06": -1.03, "DD-PBE0": -1.04, "HISS": -1.09, "HSE06, relaxed": -1.03}, {"member": "cell 6, site 85", "r²SCAN": -0.91, "HSE06": -0.65, "DD-PBE0": -0.67, "HISS": -0.88, "HSE06, relaxed": -0.65}, {"member": "cell 7, site 109", "r²SCAN": -1.73, "HSE06": -1.49, "DD-PBE0": -1.51, "HISS": -1.7, "HSE06, relaxed": -1.49}], "agreement": {"margin": 0.05, "all methods": {"on_each_member's_sign": {"agree": 7, "disagree": 0}, "on_each_pair's_order": {"agree": 17, "disagree": 1, "too_close_to_tell": 3}}, "HSE06 against r²SCAN": {"on_each_member's_sign": {"agree": 7, "disagree": 0}, "on_each_pair's_order": {"agree": 18, "disagree": 0, "too_close_to_tell": 3}, "mean_difference": 0.284, "mean_absolute_difference_as_percent_of_the_mean_size": 24.3, "mean_absolute_difference_in_changes_between_members_as_percent_of_their_mean_size": 28.3}, "DD-PBE0 against r²SCAN": {"on_each_member's_sign": {"agree": 7, "disagree": 0}, "on_each_pair's_order": {"agree": 18, "disagree": 1, "too_close_to_tell": 2}, "mean_difference": 0.263, "mean_absolute_difference_as_percent_of_the_mean_size": 22.5, "mean_absolute_difference_in_changes_between_members_as_percent_of_their_mean_size": 28.8}, "HISS against r²SCAN": {"on_each_member's_sign": {"agree": 7, "disagree": 0}, "on_each_pair's_order": {"agree": 17, "disagree": 1, "too_close_to_tell": 3}, "mean_difference": 0.08, "mean_absolute_difference_as_percent_of_the_mean_size": 16.6, "mean_absolute_difference_in_changes_between_members_as_percent_of_their_mean_size": 75.9}, "HSE06, relaxed against r²SCAN": {"on_each_member's_sign": {"agree": 7, "disagree": 0}, "on_each_pair's_order": {"agree": 18, "disagree": 0, "too_close_to_tell": 3}, "mean_difference": 0.294, "mean_absolute_difference_as_percent_of_the_mean_size": 25.2, "mean_absolute_difference_in_changes_between_members_as_percent_of_their_mean_size": 29.9}}}, {"quantity": "the formation energy at charge 0, as a whole molecule, in eV", "methods_and_checks": ["Plane-wave PAW DFT in our DFT code, in periodic amorphous cells of about 72 metal atoms that a learned potential quenched and r²SCAN relaxed. r²SCAN found the structures, and the hybrids are single points there. DD-PBE0 has 1/ε∞ of exact exchange, and HISS is a double range-separated hybrid. Each site is an O that was chosen beside its cell's widest void. \"HSE06, relaxed\" is no single point, but has each structure converged again in HSE06. At each charge DFT relaxed starting structures about the site. Where a first round of those gave a form of the wanted sort, with an even number of electrons, a learned potential proposed more. The lowest form of that sort was taken, which needn't be the lowest in the cell. Where hops were searched, it then settled, step by step, into any lower minimum that it reaches with its charge kept, either over less than 0.2 eV or, if that minimum is no hop away, by a way no higher than its lowest hop. The film wasn't annealed about it. Only the neutral molecule was searched, whole or split into two hydroxyls. For those, each H in turn was also tried on every O within 6 Å of the chosen one, so they needn't be neighbours. The first starts lay within about 3.5 Å of the chosen O, and were followed wherever they relaxed to. No dispersion correction was added, which would lower a molecule's energy in the film. Its turning and rattling are treated as harmonic vibrations, which is crude in a wide void. A formation energy counts from the free molecule at rest. A site that has no such form, as one that traps nothing, has no value. At 30 sites of ten such defects in three compositions, r²SCAN's search was repeated with up to twice the starts and other random shakes. Of their 55 forms, 51 kept their energy within 0.05 eV. The other four differed by 0.3 to 0.5 eV (20 to 35% of r²SCAN's mean gap), two each way, so a search can miss a lower form. In cells four times as large, relaxed again in r²SCAN at the lower cutoff and with no new search, 55 formation energies moved by 0.13 eV, and 39 levels by 0.12 (root mean squares; both about 9% of that gap). Those of charged added O, of two holes and of two trapped electrons moved by up to 0.5. At the same structures, 16 r²SCAN levels differed in VASP by 0.04 eV, and 47 formation energies by 0.08 (root mean squares; 3 and 6% of that gap). No energy or level of this defect in an amorphous film was compared with a measurement, so those and their trends with composition are unchecked. In crystals, the enthalpies of making Zn(OH)₂, GaOOH and In(OH)₃ from their metals' oxides and water vapour were compared with measured ones, at 298 K and with r²SCAN's harmonic modes. HSE06's were 20% off (0.14 eV for each H₂O; a root mean square), within our bar of 0.2 eV, DD-PBE0's 19%, HISS's 18% and r²SCAN's 6%. HSE06's changes between metals were off by 97% of the measured changes (0.2 eV), which misses our bar of 50%, mostly as it binds GaOOH's water too weakly. The other hybrids' were about as far off, and r²SCAN's by 25%."], "members": [{"member": "cell 1, site 138", "r²SCAN": -0.62, "HSE06": -0.26, "DD-PBE0": -0.28, "HISS": -0.32, "HSE06, relaxed": -0.24}, {"member": "cell 2, site 90", "r²SCAN": -0.85, "HSE06": -0.5, "DD-PBE0": -0.52, "HISS": -0.58, "HSE06, relaxed": -0.51}, {"member": "cell 3, site 86", "r²SCAN": -0.22, "HSE06": 0.09, "DD-PBE0": 0.06, "HISS": -0.04, "HSE06, relaxed": 0.1}, {"member": "cell 4, site 74", "r²SCAN": -0.52, "HSE06": -0.2, "DD-PBE0": -0.22, "HISS": -0.29, "HSE06, relaxed": -0.21}, {"member": "cell 5, site 151", "r²SCAN": -1.38, "HSE06": -1.07, "DD-PBE0": -1.08, "HISS": -1.12, "HSE06, relaxed": -1.06}, {"member": "cell 6, site 85", "r²SCAN": -0.58, "HSE06": -0.23, "DD-PBE0": -0.25, "HISS": -0.36, "HSE06, relaxed": -0.23}, {"member": "cell 7, site 109", "r²SCAN": -0.69, "HSE06": -0.38, "DD-PBE0": -0.4, "HISS": -0.51, "HSE06, relaxed": -0.39}], "agreement": {"margin": 0.05, "all methods": {"on_each_member's_sign": {"agree": 6, "disagree": 1}, "on_each_pair's_order": {"agree": 18, "disagree": 0, "too_close_to_tell": 3}}, "HSE06 against r²SCAN": {"on_each_member's_sign": {"agree": 6, "disagree": 1}, "on_each_pair's_order": {"agree": 19, "disagree": 0, "too_close_to_tell": 2}, "mean_difference": 0.33, "mean_absolute_difference_as_percent_of_the_mean_size": 47.5, "mean_absolute_difference_in_changes_between_members_as_percent_of_their_mean_size": 6.4}, "DD-PBE0 against r²SCAN": {"on_each_member's_sign": {"agree": 6, "disagree": 1}, "on_each_pair's_order": {"agree": 19, "disagree": 0, "too_close_to_tell": 2}, "mean_difference": 0.31, "mean_absolute_difference_as_percent_of_the_mean_size": 44.7, "mean_absolute_difference_in_changes_between_members_as_percent_of_their_mean_size": 6.8}, "HISS against r²SCAN": {"on_each_member's_sign": {"agree": 6, "disagree": 0, "too_close_to_tell": 1}, "on_each_pair's_order": {"agree": 19, "disagree": 0, "too_close_to_tell": 2}, "mean_difference": 0.234, "mean_absolute_difference_as_percent_of_the_mean_size": 33.7, "mean_absolute_difference_in_changes_between_members_as_percent_of_their_mean_size": 13.6}, "HSE06, relaxed against r²SCAN": {"on_each_member's_sign": {"agree": 6, "disagree": 1}, "on_each_pair's_order": {"agree": 18, "disagree": 0, "too_close_to_tell": 3}, "mean_difference": 0.331, "mean_absolute_difference_as_percent_of_the_mean_size": 47.7, "mean_absolute_difference_in_changes_between_members_as_percent_of_their_mean_size": 8.0}}}, {"quantity": "the energy of the lowest two hydroxyls over the lowest whole molecule's, in eV", "methods_and_checks": ["Plane-wave PAW DFT in our DFT code, in periodic amorphous cells of about 72 metal atoms that a learned potential quenched and r²SCAN relaxed. r²SCAN found the structures, and the hybrids are single points there. DD-PBE0 has 1/ε∞ of exact exchange, and HISS is a double range-separated hybrid. Each site is an O that was chosen beside its cell's widest void. \"HSE06, relaxed\" is no single point, but has each structure converged again in HSE06. At each charge DFT relaxed starting structures about the site. Where a first round of those gave a form of the wanted sort, with an even number of electrons, a learned potential proposed more. The lowest form of that sort was taken, which needn't be the lowest in the cell. Where hops were searched, it then settled, step by step, into any lower minimum that it reaches with its charge kept, either over less than 0.2 eV or, if that minimum is no hop away, by a way no higher than its lowest hop. The film wasn't annealed about it. Only the neutral molecule was searched, whole or split into two hydroxyls. For those, each H in turn was also tried on every O within 6 Å of the chosen one, so they needn't be neighbours. The first starts lay within about 3.5 Å of the chosen O, and were followed wherever they relaxed to. No dispersion correction was added, which would lower a molecule's energy in the film. Its turning and rattling are treated as harmonic vibrations, which is crude in a wide void. A formation energy counts from the free molecule at rest. A site that has no such form, as one that traps nothing, has no value. At 30 sites of ten such defects in three compositions, r²SCAN's search was repeated with up to twice the starts and other random shakes. Of their 55 forms, 51 kept their energy within 0.05 eV. The other four differed by 0.3 to 0.5 eV (20 to 35% of r²SCAN's mean gap), two each way, so a search can miss a lower form. In cells four times as large, relaxed again in r²SCAN at the lower cutoff and with no new search, 55 formation energies moved by 0.13 eV, and 39 levels by 0.12 (root mean squares; both about 9% of that gap). Those of charged added O, of two holes and of two trapped electrons moved by up to 0.5. At the same structures, 16 r²SCAN levels differed in VASP by 0.04 eV, and 47 formation energies by 0.08 (root mean squares; 3 and 6% of that gap). No energy or level of this defect in an amorphous film was compared with a measurement, so those and their trends with composition are unchecked. In crystals, the enthalpies of making Zn(OH)₂, GaOOH and In(OH)₃ from their metals' oxides and water vapour were compared with measured ones, at 298 K and with r²SCAN's harmonic modes. HSE06's were 20% off (0.14 eV for each H₂O; a root mean square), within our bar of 0.2 eV, DD-PBE0's 19%, HISS's 18% and r²SCAN's 6%. HSE06's changes between metals were off by 97% of the measured changes (0.2 eV), which misses our bar of 50%, mostly as it binds GaOOH's water too weakly. The other hybrids' were about as far off, and r²SCAN's by 25%."], "members": [{"member": "cell 1, site 138", "r²SCAN": -0.24, "HSE06": -0.22, "DD-PBE0": -0.22, "HISS": -0.23, "HSE06, relaxed": -0.21}, {"member": "cell 2, site 90", "r²SCAN": -0.35, "HSE06": -0.57, "DD-PBE0": -0.59, "HISS": -1.02, "HSE06, relaxed": -0.55}, {"member": "cell 3, site 86", "r²SCAN": -0.86, "HSE06": -0.84, "DD-PBE0": -0.84, "HISS": -0.9, "HSE06, relaxed": -0.84}, {"member": "cell 4, site 74", "r²SCAN": -0.54, "HSE06": -0.53, "DD-PBE0": -0.53, "HISS": -0.57, "HSE06, relaxed": -0.51}, {"member": "cell 5, site 151", "r²SCAN": 0.04, "HSE06": 0.04, "DD-PBE0": 0.04, "HISS": 0.03, "HSE06, relaxed": 0.03}, {"member": "cell 6, site 85", "r²SCAN": -0.32, "HSE06": -0.42, "DD-PBE0": -0.42, "HISS": -0.52, "HSE06, relaxed": -0.42}, {"member": "cell 7, site 109", "r²SCAN": -1.04, "HSE06": -1.1, "DD-PBE0": -1.11, "HISS": -1.19, "HSE06, relaxed": -1.1}], "agreement": {"margin": 0.05, "all methods": {"on_each_member's_sign": {"agree": 6, "disagree": 0, "too_close_to_tell": 1}, "on_each_pair's_order": {"agree": 17, "disagree": 2, "too_close_to_tell": 2}}, "HSE06 against r²SCAN": {"on_each_member's_sign": {"agree": 6, "disagree": 0, "too_close_to_tell": 1}, "on_each_pair's_order": {"agree": 19, "disagree": 0, "too_close_to_tell": 2}, "mean_difference": -0.0471, "mean_absolute_difference_as_percent_of_the_mean_size": 12.7, "mean_absolute_difference_in_changes_between_members_as_percent_of_their_mean_size": 21.9}, "DD-PBE0 against r²SCAN": {"on_each_member's_sign": {"agree": 6, "disagree": 0, "too_close_to_tell": 1}, "on_each_pair's_order": {"agree": 19, "disagree": 1, "too_close_to_tell": 1}, "mean_difference": -0.0514, "mean_absolute_difference_as_percent_of_the_mean_size": 13.6, "mean_absolute_difference_in_changes_between_members_as_percent_of_their_mean_size": 23.4}, "HISS against r²SCAN": {"on_each_member's_sign": {"agree": 6, "disagree": 0, "too_close_to_tell": 1}, "on_each_pair's_order": {"agree": 17, "disagree": 2, "too_close_to_tell": 2}, "mean_difference": -0.156, "mean_absolute_difference_as_percent_of_the_mean_size": 32.7, "mean_absolute_difference_in_changes_between_members_as_percent_of_their_mean_size": 54.0}, "HSE06, relaxed against r²SCAN": {"on_each_member's_sign": {"agree": 6, "disagree": 0, "too_close_to_tell": 1}, "on_each_pair's_order": {"agree": 19, "disagree": 0, "too_close_to_tell": 2}, "mean_difference": -0.0414, "mean_absolute_difference_as_percent_of_the_mean_size": 13.3, "mean_absolute_difference_in_changes_between_members_as_percent_of_their_mean_size": 21.9}}}]}